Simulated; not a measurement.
{"title": "The residual resistivity of Al (fcc) with Cu on sites of Al, 12.0 for each 100 of all its sites", "composition, at.%": {"Al": 88.0, "Cu": 12.0}, "the perfect crystal": "Al (fcc), Fm-3m (225)", "series": ["The residual resistivity of Al (fcc) with Cu on sites of Al", "The residual resistivity of Al (fcc) with defects, about 12 for each 100 of all the crystal's sites", "The residual resistivity of metals with Cu on sites of the host, about 12 for each 100 of all the crystal's sites"], "method": "The Kubo–Greenwood formula, summed by our own script on the levels and velocities of plane-wave PAW DFT in VASP 6.6.1, in r²SCAN, PBEsol and LDA, all on structures that PBEsol relaxed at 400 eV on 2×2×2 k-points. Each method has one self-consistent run on each cell, on 8 other inequivalent k-points, at 400 eV, with a Gaussian smearing of 0.1 eV and the PBE PAW datasets Al and Cu. The runs have no spin, and no moments were tried. A periodic cell conducts perfectly by itself, so each one's conductivity, as a mean over directions, was summed with an added scattering rate η of 0.1 to 0.5 eV (a Lorentzian's half width), and fitted to 1/(ρ + aη) + cη. The result is the cells' mean ρ, and the extrapolation is our own. The atoms are at rest, so it leaves out phonons, as well as grain boundaries, surfaces, spin–orbit coupling and localisation beyond the cell.", "structures found by": "Three supercells of different shapes each had 208 Al sites. In each, 25 random Al atoms were replaced by Cu. Each cell was shaken and relaxed on the learned potential PET-MAD, and PBEsol then relaxed its atoms and its cell. The disorder is frozen in, and wasn't annealed. We didn't calculate whether the crystal would hold so much, or would hold it in this form, so a real film may instead have other defects, clusters or a second phase.", "our tests": "We compared about 680 of our results with about 3 defects for each 100 sites, in PBEsol, with the dilute limit by another method and program, which they needn't match exactly. In hosts with ample carriers, about 530 defects with no spin gave a median of 0.99 times that limit, with four fifths between 0.78 and 1.22 times, and all between 0.3 and 2.5. Another 70 weak scatterers, whose limit is under 5 µΩ·cm, gave 0.8 to 2.3 times, and 34 that were run with spin 0.2 to 1.9. In semimetals and other hosts with few carriers, 46 gave 0.1 to 3.3 times. That leaves out the cases that we call unresolved and ten whose guests lay in another place, and no larger amount was compared. The functionals share these errors, so their spread is no bound on them.", "lab check": "This method narrowly passed its lab check on crystals. r²SCAN (or PBEsol, for three with moments) was off by a factor of 1.32 on average, where our limit for passing is 1.35, against the measured residual resistivities of 21 crystals with 2 to 26% of vacancies or solutes. It gave 0.6 to 1.3 times the measured value, but 3.5 times for one nitride whose perfect crystal is unstable. It put in the right order all ten pairs that differ only in amount, and whose measured values differ by over 20%. None had interstitials or exchanged atoms, and none was of NiAl, TiN, Ru, Mo, Rh or Ir.", "results": {"r²SCAN": {"the residual resistivity, in µΩ·cm": 7.3, "the same from each cell alone, µΩ·cm": [7.1, 7.8, 7.0], "the same from η of 0.2 to 0.6 eV, µΩ·cm": 7.7, "the same for the perfect crystal, which should give zero, µΩ·cm": 0.0, "states at the Fermi level, per eV and atom": 0.36, "the perfect crystal's states there": 0.41}, "PBEsol": {"the residual resistivity, in µΩ·cm": 6.6, "the same from each cell alone, µΩ·cm": [6.5, 7.0, 6.4], "the same from η of 0.2 to 0.6 eV, µΩ·cm": 7.1, "the same for the perfect crystal, which should give zero, µΩ·cm": 0.1, "states at the Fermi level, per eV and atom": 0.38, "the perfect crystal's states there": 0.43}, "LDA": {"the residual resistivity, in µΩ·cm": 6.3, "the same from each cell alone, µΩ·cm": [6.2, 6.7, 6.1], "the same from η of 0.2 to 0.6 eV, µΩ·cm": 6.8, "the same for the perfect crystal, which should give zero, µΩ·cm": 0.1, "states at the Fermi level, per eV and atom": 0.38, "the perfect crystal's states there": 0.42}}, "the methods' range, as % of their mean": 15, "the resistivity over the number of defects for each 100 of all the sites, µΩ·cm": {"r²SCAN": 0.61, "PBEsol": 0.55, "LDA": 0.52}, "each element's rough share of the states at the Fermi level within the atoms' spheres, in r²SCAN, %": {"Al": 69, "Cu": 31}, "the relaxed cells, in PBEsol": {"density, g/cm³": 3.36, "the perfect crystal's density, g/cm³": 2.76, "swelling over the perfect crystal with as many sites, % by volume (unsure by 0.5 points or more)": -4.4, "the largest principal strain of any cell against the perfect crystal, at equal volumes, % (unsure by up to 2 points)": 1.5, "rms move of the atoms from their sites, Å": 0.08, "shortest and typical distance from an atom of the first element to the nearest of the second, Å": {"Cu–Cu": [2.77, 2.86], "Cu–Al": [2.6, 2.69], "Al–Al": [2.65, 2.75]}}, "the first cell": {"vectors, Å": [[4.047, -9.99, 9.9], [3.901, -7.942, -11.771], [13.803, 5.922, 0.073]], "atoms, Å": [["Al", 17.72, -4.0, -9.72], ["Al", 17.85, -5.95, -7.72], ["Al", 17.82, -7.96, -5.75], ["Al", 15.86, -12.04, -3.89], ["Al", 17.82, -10.05, -3.76], ["Al", 19.75, -8.04, -3.75], ["Al", 17.74, -12.06, -1.8], ["Al", 11.83, -6.0, -9.79], ["Al", 13.61, -3.95, -9.77], ["Al", 15.71, -2.05, -9.78], ["Al", 9.83, -9.95, -7.78], ["Al", 11.81, -7.99, -7.79], ["Al", 13.75, -5.93, -7.79], ["Al", 15.77, -3.98, -7.76], ["Al", 9.85, -11.95, -5.81], ["Al", 11.83, -9.98, -5.78], ["Al", 13.82, -7.96, -5.79], ["Al", 15.8, -5.97, -5.81], ["Al", 17.96, -4.01, -5.82], ["Al", 9.88, -13.99, -3.82], ["Al", 11.87, -12.02, -3.78], ["Al", 13.86, -10.0, -3.81], ["Al", 15.83, -7.96, -3.79], ["Al", 17.8, -6.0, -3.79], ["Al", 9.96, -15.93, -1.76], ["Al", 11.89, -14.03, -1.72], ["Al", 13.96, -12.08, -1.84], ["Al", 15.83, -10.04, -1.83], ["Al", 17.79, -8.02, -1.83], ["Al", 17.81, -10.06, 0.12], ["Al", 19.75, -8.07, 0.12], ["Al", 5.9, -7.97, -9.8], ["Al", 10.01, -3.97, -9.77], ["Al", 7.79, -7.95, -7.81], ["Al", 9.82, -5.96, -7.85], ["Al", 13.66, -2.05, -7.82], ["Al", 15.77, -0.05, -7.72], ["Al", 7.68, -9.95, -5.9], ["Al", 9.8, -7.97, -5.82], ["Al", 11.8, -5.96, -5.83], ["Al", 13.74, -3.99, -5.82], ["Al", 15.79, -2.06, -5.79], ["Al", 7.87, -11.95, -3.85], ["Al", 9.77, -9.97, -3.84], ["Al", 11.83, -7.97, -3.83], ["Al", 13.84, -5.98, -3.81], ["Al", 15.84, -4.04, -3.81], ["Al", 7.94, -14.01, -1.85], ["Al", 9.88, -11.99, -1.85], ["Al", 11.89, -10.0, -1.87], ["Al", 13.87, -7.97, -1.85], ["Al", 17.76, -4.03, -1.82], ["Al", 7.92, -15.96, 0.09], ["Al", 11.89, -11.99, 0.1], ["Al", 13.89, -10.04, 0.1], ["Al", 15.82, -7.99, 0.12], ["Al", 17.77, -6.05, 0.11], ["Al", 13.96, -12.03, 2.05], ["Al", 15.81, -10.01, 2.11], ["Al", 17.84, -8.05, 2.14], ["Al", 4.03, -7.96, -7.8], ["Al", 5.92, -5.92, -7.94], ["Al", 7.85, -4.02, -7.94], ["Al", 7.78, -5.99, -5.8], ["Al", 9.82, -4.02, -5.88], ["Al", 11.74, -2.0, -5.8], ["Al", 13.8, -0.04, -5.81], ["Al", 5.96, -10.0, -3.82], ["Al", 7.76, -7.97, -3.9], ["Al", 9.82, -5.96, -3.83], ["Al", 11.78, -3.98, -3.8], ["Al", 13.78, -2.03, -3.82], ["Al", 15.82, -0.01, -3.89], ["Al", 6.0, -11.93, -1.86], ["Al", 9.81, -8.03, -1.92], ["Al", 11.81, -5.97, -1.88], ["Al", 13.86, -4.03, -1.86], ["Al", 15.87, -2.0, -1.87], ["Al", 7.95, -12.0, 0.09], ["Al", 9.88, -9.99, 0.07], ["Al", 11.87, -8.01, 0.08], ["Al", 13.86, -6.0, 0.08], ["Al", 15.83, -4.02, 0.08], ["Al", 7.97, -13.99, 2.07], ["Al", 9.94, -12.02, 2.05], ["Al", 11.94, -10.02, 2.11], ["Al", 13.85, -8.03, 2.13], ["Al", 15.82, -6.04, 2.14], ["Al", 17.8, -4.03, 2.05], ["Al", 15.79, -8.06, 4.1], ["Al", 17.84, -6.04, 4.09], ["Al", 4.05, -5.96, -5.86], ["Al", 5.97, -3.96, -5.83], ["Al", 7.94, -1.99, -5.86], ["Al", 4.09, -7.93, -3.96], ["Al", 7.85, -3.98, -3.74], ["Al", 9.79, -2.02, -3.78], ["Al", 11.74, -0.05, -3.84], ["Al", 13.8, 1.94, -3.89], ["Al", 5.93, -8.01, -1.87], ["Al", 7.8, -5.98, -1.94], ["Al", 11.69, -2.01, -1.84], ["Al", 13.8, -0.04, -1.89], ["Al", 5.97, -9.97, 0.06], ["Al", 7.93, -8.02, 0.05], ["Al", 9.85, -5.99, 0.02], ["Al", 11.76, -3.98, 0.04], ["Al", 13.81, -2.03, 0.06], ["Al", 15.85, -0.07, 0.08], ["Al", 5.99, -12.01, 2.07], ["Al", 7.95, -10.0, 2.09], ["Al", 9.93, -8.01, 2.07], ["Al", 11.87, -6.01, 2.07], ["Al", 13.83, -4.03, 2.06], ["Al", 15.84, -2.05, 2.03], ["Al", 7.96, -12.03, 4.05], ["Al", 9.95, -9.99, 4.1], ["Al", 11.91, -8.03, 4.15], ["Al", 13.83, -5.99, 4.16], ["Al", 15.83, -4.06, 4.09], ["Al", 13.89, -8.05, 6.04], ["Al", 15.88, -5.99, 6.02], ["Al", 4.02, -4.02, -3.89], ["Al", 5.98, -2.02, -3.8], ["Al", 7.94, -0.05, -3.83], ["Al", 4.07, -5.97, -1.96], ["Al", 11.79, 2.0, -1.9], ["Al", 13.76, 3.98, -1.9], ["Al", 5.96, -5.97, 0.04], ["Al", 8.0, -3.89, -0.15], ["Al", 11.72, -0.06, 0.02], ["Al", 13.76, 1.99, 0.06], ["Al", 5.94, -7.99, 2.0], ["Al", 7.94, -5.99, 2.01], ["Al", 9.9, -4.0, 2.04], ["Al", 11.83, -2.03, 2.02], ["Al", 13.81, -0.02, 2.02], ["Al", 5.95, -9.97, 4.04], ["Al", 7.97, -8.0, 4.05], ["Al", 9.99, -6.07, 4.13], ["Al", 11.92, -4.06, 4.12], ["Al", 13.86, -2.07, 4.05], ["Al", 15.82, -0.08, 4.05], ["Al", 5.99, -11.99, 5.96], ["Al", 8.01, -9.98, 6.0], ["Al", 15.83, -2.16, 6.04], ["Al", 11.94, -7.97, 7.92], ["Al", 13.87, -5.99, 7.92], ["Al", 15.84, -4.08, 8.03], ["Al", 1.97, -3.99, -1.95], ["Al", 3.95, -2.01, -1.97], ["Al", 5.95, 0.05, -1.95], ["Al", 4.01, -3.98, -0.01], ["Al", 5.99, -2.03, -0.08], ["Al", 8.03, -0.12, -0.1], ["Al", 9.84, 2.06, 0.01], ["Al", 3.99, -6.0, 1.98], ["Al", 5.97, -3.97, 1.99], ["Al", 7.95, -2.02, 1.96], ["Al", 9.88, -0.04, 2.01], ["Al", 11.81, 2.03, 1.99], ["Al", 3.98, -8.02, 4.03], ["Al", 5.94, -5.99, 3.99], ["Al", 7.94, -4.02, 4.0], ["Al", 9.93, -2.03, 4.04], ["Al", 11.9, -0.01, 4.01], ["Al", 5.93, -8.03, 5.99], ["Al", 7.96, -6.04, 5.99], ["Al", 9.94, -4.05, 6.0], ["Al", 11.96, -2.03, 6.01], ["Al", 5.97, -9.97, 7.93], ["Al", 8.02, -7.99, 7.94], ["Al", 10.01, -6.07, 7.9], ["Al", 1.99, -1.99, -0.02], ["Al", 3.98, 0.02, 0.03], ["Al", 5.97, 2.01, 0.07], ["Al", 2.0, -3.97, 1.97], ["Al", 3.95, -2.02, 2.01], ["Al", 5.93, -0.02, 1.97], ["Al", 3.88, -3.97, 4.01], ["Al", 3.95, -5.98, 5.97], ["Al", 3.97, -8.04, 7.96], ["Al", 21.7, -12.01, -1.78], ["Cu", 15.83, -14.02, -1.91], ["Cu", 19.75, -10.01, -1.8], ["Cu", 15.85, -11.95, 0.12], ["Cu", 7.88, -6.02, -9.76], ["Cu", 5.91, -9.91, -7.9], ["Cu", 11.79, -4.01, -7.76], ["Cu", 5.93, -11.98, -5.8], ["Cu", 15.81, -6.0, -1.84], ["Cu", 9.91, -13.95, 0.1], ["Cu", 5.92, -7.91, -5.9], ["Cu", 7.9, -9.99, -1.88], ["Cu", 13.87, -10.02, 4.05], ["Cu", 5.92, -5.96, -3.88], ["Cu", 9.89, -4.02, -1.94], ["Cu", 17.83, -4.08, 6.05], ["Cu", 1.99, -3.98, -5.88], ["Cu", 5.92, -4.01, -1.91], ["Cu", 7.9, -1.97, -1.96], ["Cu", 9.87, 0.05, -1.92], ["Cu", 4.01, -7.97, 0.02], ["Cu", 9.86, -2.03, 0.05], ["Cu", 9.97, -8.04, 6.01], ["Cu", 11.93, -6.06, 6.0], ["Cu", 13.88, -4.04, 6.04], ["Cu", 11.81, 3.94, 0.04]]}, "run_times": ["relaxations with the learned potential PET-MAD, and not DFT, 4 runs (208 atoms): 47 to 49 s each on 4 vCPUs (AMD EPYC).", "PBEsol relaxation, in VASP, 4 runs (208 atoms): 243 to 2,331 s each on 32 vCPUs (AMD EPYC, Intel Xeon).", "r²SCAN single point with optical matrix elements, in VASP, 6 runs (208 atoms): 614 to 2,739 s each on 32 vCPUs (AMD EPYC).", "PBEsol single point with optical matrix elements, in VASP, 6 runs (208 atoms): 307 to 1,479 s each on 32 vCPUs (AMD EPYC, Intel Xeon).", "LDA single point with optical matrix elements, in VASP, 6 runs (208 atoms): 200 to 1,688 s each on 32 vCPUs (AMD EPYC)."]}